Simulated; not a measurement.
{"formula": "Ca3Zn4Ga2", "space_group": "C2/m", "property": "optical response and colour of a metal", "method": {"name": "r²SCAN", "program": "dft", "known_error": "In our tests on 21 metals, its reflectance near 633 nm missed the measured one by 4 percentage points in the median, but by 19 to 28 in copper, TiN and AuAl₂, and in an earlier test by 38 in VN."}, "notes": ["The spectrum is that of independent particles, without local fields or spin–orbit coupling. The free electrons' damping isn't calculated, but taken as 0.1 eV. The transitions between bands are smeared by 0.1 eV, and their lifetimes, which would smooth peaks and dips, are left out.", "A reflectance is a flat surface's at normal incidence, and the colour is that of its mirror reflection in daylight. They and ε are means over polarisations. The film is free-standing and has that mean ε, and the sunlight is AM1.5G. The sphere is far smaller than the wavelength, and a value for a range is a mean over photon energy.", "The lowest plasmon is taken as the first energy at which ε₁ rises through zero with an ε₂ under 2, or under 5 if that zero is sharp. The strongest peak of energy loss can lie far higher. Over 8 eV ε₁ often grazes zero, so the plasmon can be many eV wide, and another zero could have counted. Its energy hasn't been tested against measurement."], "values": {"unscreened_plasma_energy_of_free_electrons_eV": 4.48, "least_unscreened_plasma_energy_over_polarisations_eV": 3.66, "polarisation_of_plasmon_and_onset": "in the direction in which the crystal conducts best", "lowest_plasmon_eV": 12.35, "interband_onset_eV": null, "reflectance_percent": {"450 nm": 54, "550 nm": 64, "633 nm": 72, "650 nm": 72}, "permittivity_at_633_nm": {"ε1": -13, "ε2": 14}, "interband_ε2": {"0.5 eV": 57, "0.75 eV": 62, "1 eV": 29, "1.25 eV": 25, "1.5 eV": 26, "2 eV": 13, "3 eV": 5.5, "5 eV": 5.3}, "plasmonic_quality_−ε1/ε2_at_633_nm": 0.9, "colour_CIELAB": {"L*": 84, "a*": 1, "b*": 10, "C*": 10}, "sunlight_absorbed_by_an_opaque_piece_percent": 32, "daylight_through_a_10_nm_film_percent": 36, "width_of_hyperbolic_range_eV": 0.0, "absorption_of_a_small_sphere_in_water_um2_per_um3": {"400 to 700 nm": 32, "700 to 1350 nm": 3.9}, "mean_interband_ε2_from_800_to_2500_nm": 40}, "structure": {"cell": {"a": 10.663, "b": 4.463, "c": 8.581, "beta": 111.15}, "sites": [["Ca", "2a", 0, 0, 0], ["Ca", "4i", 0.3391, 0, 0.3303], ["Zn", "4i", 0.0672, 0, 0.398], ["Zn", "4i", 0.2816, 0, 0.9464], ["Ga", "4i", 0.382, 0, 0.7162]], "relaxed_in": "r²SCAN", "starting_structure": "a calculated one from the Alexandria database"}, "ground_state": {"method": "r²SCAN", "program": "dft", "energy_above_hull_meV_per_atom": 21, "magnetic_order": "none"}, "notes_on_the_results": {"notes": ["The free electrons' plasma energy is 4.48 eV (5.2 at 48° from c, 4.5 along b and 3.7 at 27° from a). The plasmon is given for light polarised in the direction in which the crystal conducts best. With the transitions between bands, the lowest plasmon lies at 12.35 eV, where that polarisation's ε₁ rises through zero and ε₂, with the free electrons' part, is 0.45.", "Up to 8 eV, the mean ε₂ of the transitions between bands has local peaks of 79 at 0.6 eV and 9.1 at 3.9 eV. For light polarised in the direction in which the crystal conducts best, the ε₂ of the transitions between bands is already over 1 at 0.3 eV, the lowest energy that is looked at, so no onset is given. A clear window, in which it stays under 1 just above the plasmon, is looked for only where the plasmon lies under 5 eV.", "At 633 nm, depending on the polarisation, the reflectance runs from 70 to 74%, a contrast of 4 points.", "Between 0.5 and 5 eV, a small sphere of it in water absorbs with its most prominent peak at 2.96 eV, where its cross-section for each volume is 57 μm² per μm³ and ε is −2.7 + 4.5i for the polarisation that absorbs most. By 5 eV that cross-section has risen further, to 85. The sphere's plasmon needs ε₁ near −3.5 and a small ε₂.", "From 3.16 eV to 3.86 eV, ε₁ is negative for one polarisation and positive for another, and that is the widest of several such stretches. But to count as hyperbolic it has to be larger in size than ε₂ in both, and no such range is 0.05 eV wide. Within that stretch it comes nearest at 3.36 eV, where ε is −2.0 + 5.5i at 42° from a and 2.2 + 6.0i at 21° from c."]}, "run_times": {"this_property": ["r²SCAN single point with independent-particle optics (9 atoms, 375 k-points, 123 bands, k·p interpolation between the k-points): 43 s on 16 vCPUs (AMD EPYC)."]}}